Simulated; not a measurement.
{"formula": "Ni5CoSe8", "space_group": "F-43m", "property": "relaxed structure and formation energy", "method": {"name": "r²SCAN", "program": "dft", "known_error": "On magnetic metals in our tests, it missed measured formation enthalpies by 0.08 eV per atom and volumes by 2% on average. Its competing phases and elements may have used any of our builds. Put on one zero, their energies agreed within 0.13 meV per atom in nine of ten, but about one magnetic run in fifty ended in another state."}, "notes": ["A learned potential took the relaxation's first steps, and DFT finished it. No distortion of lower symmetry was looked for, except any that an order of spins or orbitals brings, so the crystal may be unstable against one.", "The hull is built from a list of measured and predicted phases of these elements, in the same method. Most of those were relaxed by a learned potential and then loosely by DFT, which in a few left the potential's cell as it was.", "In our tests the cohesive energies of 22 transition metals missed by 0.4 eV per atom on average, and a compound carries its elements' errors in proportion.", "The states at the Fermi level are averaged over about 0.1 eV.", "A label such as Ni1 counts that element's sites, in the structure's order.", "The formation energy is relative to ferromagnetic fcc Ni, ferromagnetic fcc Co (lower in r²SCAN than its usual form) and trigonal Se.", "Without a U, r²SCAN can turn an insulating sulfide or selenide with moments into a metal, as r²SCAN did GaV₄S₈ in our tests, though most such metals had no gap in HSE06 either.", "r²SCAN can give a metal moments that are too large, or that the real one lacks, and can choose the wrong order."], "values": {"formation_energy_eV_per_atom": -0.359, "energy_above_hull_meV_per_atom": 13, "cohesive_energy_eV_per_atom": 3.8, "band_gap_eV": 0.0, "states_at_fermi_level_per_eV_per_atom": 0.41, "unenhanced_sommerfeld_coefficient_mJ_per_K2_per_mol_of_atoms": 0.97, "density_g_per_cm3": 6.54, "volume_Å3_per_atom": 17.86, "magnetic_order": "ferrimagnetic", "kind_of_order_is_decided_in_this_method": true, "net_moment_μB_per_formula_unit": 0.23, "dimensions_of_bonding": 3, "is_polar": false, "nearest_neighbours_Å": {"Co–Se": 2.31, "Ni–Se": 2.31}, "neighbours": {"Ni1": "4 Se at 2.31 Å [NiSe₄ tetrahedron]", "Ni2": "6 Se at 2.42 Å [NiSe₆ octahedron, angles 86 to 94°]", "Co": "4 Se at 2.31 Å [CoSe₄ tetrahedron]", "Se1": "1 Co at 2.31 Å and 3 Ni at 2.42 Å", "Se2": "4 Ni (1 at 2.31 and 3 at 2.42 Å)"}, "shortest_distances_of_other_pairs_Å": {"Ni–Ni": 3.52}, "lowest_mixture_of_other_formulas": [{"formula": "Ni3Se4", "space_group": "Fd-3m", "share_of_atoms": 0.5, "formation_energy_eV_per_atom": -0.368, "structure_is_from": "the Materials Project"}, {"formula": "Ni2CoSe4", "space_group": "Imma", "share_of_atoms": 0.5, "formation_energy_eV_per_atom": -0.376, "structure_is_by_analogy": true}], "energy_above_that_mixture_meV_per_atom": 12}, "structure": {"cell": {"a": 10.001}, "sites": [["Ni", "4a", 0, 0, 0], ["Ni", "16e", 0.6254, 0.6254, 0.6254], ["Co", "4c", 0.25, 0.25, 0.25], ["Se", "16e", 0.3833, 0.3833, 0.3833], ["Se", "16e", 0.8669, 0.8669, 0.8669]], "relaxed_in": "r²SCAN", "before_relaxation": {"source": "a calculated one from the Alexandria database", "space_group": "F-43m", "cell": {"a": 9.975}, "sites": [["Ni", "4a", 0, 0, 0], ["Ni", "16e", 0.6252, 0.6252, 0.6252], ["Co", "4c", 0.25, 0.25, 0.25], ["Se", "16e", 0.3819, 0.3819, 0.3819], ["Se", "16e", 0.8666, 0.8666, 0.8666]]}}, "notes_on_the_results": {"notes": ["Through its 4 Se, Ni1 shares corners with 12 Ni (Ni–Se–Ni 123°). Through its 6 Se, Ni2 shares edges with 6 Ni, and corners with 3 Ni (Ni–Se–Ni 123°) and 3 Co. Through its 4 Se, Co shares corners with 12 Ni.", "The crystal lies 13 meV per atom above another structure of this formula, one from our own calculations in space group R-3m. That structure has a formation energy of −0.372 eV per atom and 17.4 Å³ per atom, and is listed with 14 atoms in its primitive cell. On its own mesh of k-points, that structure's gap is zero in r²SCAN (a full calculation may find another magnetic order, and a gap that differs by about 1 eV)."]}, "run_times": {"relaxation_and_ground_state": ["The learned potential PET-OMat, first guess at the structure, which DFT may not use (14 atoms): 9 s on 4 vCPUs (Intel Xeon).", "r²SCAN single point (14 atoms, 4×4×4 k-mesh, spin-polarised): 2.9 min on 4 vCPUs (AMD EPYC).", "r²SCAN relaxation, 3 runs (spin-polarised, 5 steps): from 23 s (14 atoms, 6×6×6 k-mesh) to 72 s (28 atoms, 108 k-points) on 16 vCPUs (AMD EPYC), summing to 2.6 min.", "r²SCAN single point, 15 runs (14 atoms): from 15 s (4×4×4 k-mesh, spin-polarised, light settings) to 43 s (7×7×7 k-mesh, spin-polarised) on 4 vCPUs (AMD EPYC), summing to 6.5 min.", "r²SCAN single point, 15 runs (spin-polarised): from 22 s to 88 s (both of those: 28 atoms, 108 k-points, light settings) on 16 vCPUs (AMD EPYC), summing to 11 min.", "r²SCAN single point with band energies (14 atoms, 7×7×7 k-mesh, bands at 45 k-points, spin-polarised): 29 s on 16 vCPUs (AMD EPYC).", "Together these used 4.3 vCPU-hours."]}}